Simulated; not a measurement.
{"formula": "Ti2PdCuGa2", "space_group": "P-6m2", "property": "magnetic ground state among collinear orders", "method": {"name": "r²SCAN", "program": "dft", "known_error": "On metals with no moment on V to Ni or in an f shell in our tests, it told rightly whether a magnet has a net moment or is an antiferromagnet in 4 of 7, gave moments to 7 of 18 that have no magnetic order, and made weak magnets' moments several times too large. Its competing phases and elements may have used any of our builds. Put on one zero, their energies agreed within 0.13 meV per atom in nine of ten, but about one magnetic run in fifty ended in another state."}, "notes": ["The moments are spins alone, and a site's is that within a sphere whose radius is about 0.4 of its atom's shortest bond.", "r²SCAN can give a metal moments that are too large, or that the real one lacks, and can choose the wrong order."], "caution": "Some of these results are doubtful; see the notes after them.", "structure": {"cell": {"a": 4.276, "c": 5.657}, "sites": [["Ti", "2g", 0, 0, 0.2483], ["Pd", "1c", "1/3", "2/3", 0], ["Cu", "1f", "2/3", "1/3", 0.5], ["Ga", "1d", "1/3", "2/3", 0.5], ["Ga", "1e", "2/3", "1/3", 0]], "relaxed_in": "r²SCAN", "starting_structure": "a calculated one from the Open Quantum Materials Database"}, "values": {"magnetic_order": "ferromagnetic", "kind_of_order_is_decided_in_this_method": false, "net_moment_μB_per_formula_unit": 1.72, "magnetisation_T": 0.22, "site_moments_μB": {"Ti": 0.65, "Pd": 0.05, "Cu": 0.06}, "spin_polarisation_at_fermi_level_percent": -3, "list_of_orders": [{"order": "parallel spins", "energy_meV_per_magnetic_atom": 0}, {"order": "spins opposed in none of the Ti–Ti pairs at 2.81 Å, none at 2.85 Å, 2/3 at 4.28 Å and 1/3 at 7.41 Å", "energy_meV_per_magnetic_atom": 8.0}, {"order": "spins opposed in none of the Ti–Ti pairs at 2.81 Å, none at 2.85 Å, 2/3 at 4.28 Å and 2/3 at 7.41 Å", "energy_meV_per_magnetic_atom": 8.8}, {"order": "spins opposed in none of the Ti–Ti pairs at 2.81 Å, all at 2.85 Å, 2/3 at 4.28 Å and 2/3 at 7.41 Å", "energy_meV_per_magnetic_atom": 15.1}, {"order": "spins opposed in all of the Ti–Ti pairs at 2.81 Å, none at 2.85 Å, 2/3 at 4.28 Å and 2/3 at 7.41 Å (0.4 μB on Ti)", "energy_meV_per_magnetic_atom": 51}]}, "ground_state": {"method": "r²SCAN", "program": "dft", "energy_above_hull_meV_per_atom": 16}, "notes_on_the_results": {"notes": ["By their coarse meshes of k-points, the list's energies can be several meV off.", "The polarisation is averaged over about 0.1 eV, and is negative since it favours the minority spin.", "The magnetic order is undecided, since the lowest states are too close to rank with confidence. One of them has opposed spins and no net moment, and the values are for another.", "This is the lowest state found from ten collinear starts. The list's distances and energies, per Ti, are from rougher runs with fewer k-points, on the structure relaxed from parallel spins. With the two compared states relaxed and with the full k-points, the best other state of short period (spins opposed in none of the pairs at 2.81 Å, none at 2.85 Å, 2/3 at 4.28 Å and 2/3 at 7.41 Å) lies 5.3 meV per Ti higher. An order that turns over less often, as with two layers up and two down, or unevenly, as with one spin in four, lies closer to parallel spins, at +3.8 meV per Ti with the full k-points, but isn't counted as the best other state. The list leaves out further states, from +19.9 up."]}}